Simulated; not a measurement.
{"material": "ScPt₃ on InGaP₂(110)", "family": "metallic compounds on III–V and II–VI semiconductors", "design": {"semiconductor": "InGaP2", "face": "(110)", "contact": "ScPt3"}, "name": "ScPt₃ on InGaP₂(110)", "semiconductor": "InGaP2", "semiconductor_face": "(110)", "contact": "ScPt3", "contact_structure": "relaxed from COD 1523300", "contact_space_group": "Pm-3m", "spin": "none, so any magnetic order is left out", "terminating_element": null, "segregated_element": null, "method": "Periodic cells of alternating semiconductor and contact, each with two interfaces and its own orientation of the contact, which takes the strain. The learned potential PET-MAD chose each cell's endings and arrangement. Our DFT code then relaxed all but the semiconductor's middle in r²SCAN (PAW, 480 eV). A barrier joins r²SCAN's Fermi level to the bulk's HSE06 band edges through the electrostatic potential in that middle, with spin–orbit coupling in the valence edge. It and the interface energy are means of the cell's two interfaces. The interface energy is against the bulk semiconductor and the strained contact, whose strain energy is the learned potential's, at the chemical potentials given, which are in the middle of any range that is left free, and against the pure element for any added atoms. That with no reservoir has each cell at the potentials that favour it least, of those that the two crystals allow with the difference between the two mixed elements held as given. A relaxation has settled once its forces are under 0.12 eV/Å and the next step promises under 0.03 eV, or once they are under 0.35 eV/Å and two steps have gained under 0.03 eV.", "check_against_measurements": {"summary": "This method failed its comparison with measurements on such contacts. Against 47 published barriers of cleanly laid contacts on III–V crystals, nearly all pure metals and two on an antimony-covered face, it was 0.30 eV off (root mean square), and 0.19 eV too low on average. The difference between two contacts on one crystal was 0.22 eV off, which is worse than the 0.17 eV of predicting none, though the difference between two semiconductors under one metal did beat that. These compounds, the ordered alloys and interface energies are unchecked. So these values are this method's, and aren't known to be a real contact's.", "properties": {}}, "notes": ["with one cell, the barrier is that of the arrangement found, and another search could give a different one", "every interface is clean and at 0 K; the search lets the outer 3 to 4 Å of each crystal mix, which for a reactive metal can take up most or all of the contact, as that may be only 11 Å thick", "the search is short and can miss the lowest arrangement, and the barriers have no image lowering or band bending", "the k-mesh is shifted to leave out the zone's centre, so states at a band's very edge aren't sampled; a negative barrier means that the Fermi level lies in the band, and its size is rough", "VASP supplied the band edges' small steps from the k-mesh to the true extrema, and the spin–orbit shift", "the two mixed elements' chemical potentials differ as the energies of formation of InP and GaP do, or as nearly as the contact allows", "InGaP₂ is an ordered crystal, which stands for the alloy with equal parts"], "caution": "Some of these results are doubtful; see the notes after them.", "electron_barrier_eV": 0.52, "hole_barrier_eV": 1.21, "hse06_band_gap_eV": 1.73, "interface_energy_J_per_m2": 0.22, "interface_energy_with_no_reservoir_J_per_m2": 0.99, "values_are": "means over the cells", "cells_without_a_result": 0, "barrier_standard_error_eV": 0.14, "barrier_standard_error_is": "from the 0.14 eV by which such a contact's cells usually scatter", "chemical_potentials_against_the_elements_eV": {"In": -0.35, "Ga": -0.64, "P": -0.35, "Sc": -2.26, "Pt": -0.75}, "cells": [{"contact_face": "(110)", "contact_strains_percent": [1.6, 0.6], "area_angstrom2": 45.7, "formula": "Ga12In10P26Pt26Sc10", "electron_barrier_eV": 0.52, "hole_barrier_eV": 1.21, "interface_energy_J_per_m2": 0.22, "k_mesh": [4, 4, 1], "largest_force_eV_per_angstrom": 0.092, "relaxation_settled": true, "thickest_mixed_layer_angstrom": 0.0, "contact_atoms": 36, "contact_atoms_over_3.6_angstrom_from_the_semiconductors": 20, "structure_from_the_learned_potential": {"lattice_angstrom": [[4.002, 5.714, 0.0], [-4.002, 5.714, 0.0], [-0.014, -0.021, 36.11]], "species": ["Sc", "Sc", "Pt", "Pt", "Pt", "Pt", "Pt", "Pt", "Sc", "Sc", "Pt", "Pt", "P", "P", "P", "P", "Ga", "Ga", "In", "In", "P", "P", "Ga", "P", "Ga", "P", "P", "In", "P", "In", "Ga", "P", "Ga", "P", "P", "In", "P", "In", "Ga", "P", "Ga", "P", "P", "In", "P", "In", "Ga", "P", "Ga", "P", "P", "P", "In", "In", "Ga", "Ga", "P", "P", "P", "P", "Pt", "Pt", "Sc", "Sc", "Pt", "Pt", "Pt", "Pt", "Pt", "Pt", "Sc", "Sc", "Pt", "Pt", "Pt", "Pt", "Pt", "Pt", "Sc", "Sc", "Pt", "Pt", "Pt", "Pt"], "cartesian_positions_angstrom": [[2.014, 8.716, -15.276], [-1.988, 8.716, -15.276], [2.014, 5.917, -15.248], [-1.988, 5.917, -15.248], [0.011, 4.494, -13.88], [0.011, 10.207, -13.88], [0.012, 1.602, -13.771], [0.012, 7.315, -13.771], [-1.988, 5.802, -12.539], [2.014, 5.802, -12.539], [-1.99, 8.528, -12.09], [2.012, 8.528, -12.09], [0.011, 3.96, -11.624], [0.011, 9.673, -11.624], [-1.992, 7.094, -10.165], [2.01, 7.094, -10.165], [0.008, 11.427, -9.928], [0.008, 5.714, -9.928], [-1.995, 8.554, -8.027], [2.007, 8.554, -8.027], [0.006, 10.11, -7.977], [0.006, 4.397, -7.977], [4.002, 5.714, -6.003], [-2.001, 7.021, -6.003], [0.0, 5.714, -6.003], [2.001, 7.021, -6.003], [0.0, 10.119, -4.002], [2.001, 2.857, -4.002], [0.0, 4.406, -4.002], [-2.001, 2.857, -4.002], [4.002, 5.714, -2.001], [-2.001, 7.021, -2.001], [0.0, 5.714, -2.001], [2.001, 7.021, -2.001], [0.0, 10.119, 0.0], [2.001, 2.857, 0.0], [0.0, 4.406, 0.0], [-2.001, 2.857, 0.0], [4.002, 5.714, 2.001], [-2.001, 7.021, 2.001], [0.0, 5.714, 2.001], [2.001, 7.021, 2.001], [0.0, 10.119, 4.002], [2.001, 2.857, 4.002], [0.0, 4.406, 4.002], [-2.001, 2.857, 4.002], [4.002, 5.714, 6.003], [-2.001, 7.021, 6.003], [0.0, 5.714, 6.003], [2.001, 7.021, 6.003], [-0.002, 10.105, 7.974], [-0.002, 4.391, 7.974], [-2.003, 8.548, 8.028], [1.999, 8.548, 8.028], [-0.008, 11.416, 9.925], [-0.008, 5.702, 9.925], [1.993, 7.08, 10.164], [-2.009, 7.08, 10.164], [-0.008, 9.666, 11.622], [-0.008, 3.952, 11.622], [1.993, 8.517, 12.088], [-2.009, 8.517, 12.088], [1.998, 5.792, 12.537], [-2.004, 5.792, 12.537], [-0.005, 7.301, 13.771], [-0.005, 1.587, 13.771], [-0.003, 4.478, 13.878], [-0.003, 10.191, 13.878], [-2.003, 5.901, 15.245], [1.999, 5.901, 15.245], [-2.003, 8.701, 15.273], [1.999, 8.702, 15.273], [-0.003, 10.14, 16.638], [-0.003, 4.426, 16.638], [-0.003, 7.294, 16.642], [-0.003, 1.581, 16.642], [-2.004, 8.718, 18.054], [1.998, 8.718, 18.054], [-2.003, 5.856, 18.054], [1.999, 5.856, 18.054], [-0.003, 7.291, 19.463], [-0.003, 1.577, 19.463], [-0.002, 4.424, 19.47], [-0.002, 10.137, 19.47]]}, "structure_relaxed_in_r2scan": {"lattice_angstrom": [[4.002, 5.714, 0.0], [-4.002, 5.714, 0.0], [-0.014, 0.019, 36.045]], "species": ["Sc", "Sc", "Pt", "Pt", "Pt", "Pt", "Pt", "Pt", "Sc", "Sc", "Pt", "Pt", "P", "P", "P", "P", "Ga", "Ga", "In", "In", "P", "P", "Ga", "P", "Ga", "P", "P", "In", "P", "In", "Ga", "P", "Ga", "P", "P", "In", "P", "In", "Ga", "P", "Ga", "P", "P", "In", "P", "In", "Ga", "P", "Ga", "P", "P", "P", "In", "In", "Ga", "Ga", "P", "P", "P", "P", "Pt", "Pt", "Sc", "Sc", "Pt", "Pt", "Pt", "Pt", "Pt", "Pt", "Sc", "Sc", "Pt", "Pt", "Pt", "Pt", "Pt", "Pt", "Sc", "Sc", "Pt", "Pt", "Pt", "Pt"], "cartesian_positions_angstrom": [[2.01, 8.659, -15.255], [-1.992, 8.659, -15.255], [2.009, 5.85, -15.206], [-1.993, 5.85, -15.206], [0.009, 4.41, -13.836], [0.009, 10.124, -13.836], [0.009, 1.54, -13.738], [0.009, 7.253, -13.738], [-1.992, 5.782, -12.491], [2.01, 5.782, -12.491], [-1.992, 8.533, -12.112], [2.01, 8.533, -12.112], [0.008, 3.978, -11.577], [0.008, 9.692, -11.577], [-1.995, 7.114, -10.16], [2.007, 7.114, -10.16], [0.006, 11.462, -9.944], [0.006, 5.748, -9.944], [-1.997, 8.568, -8.038], [2.005, 8.568, -8.038], [0.003, 10.135, -7.981], [0.003, 4.422, -7.981], [4.002, 5.714, -6.003], [-2.001, 7.021, -6.003], [0.0, 5.714, -6.003], [2.001, 7.021, -6.003], [0.0, 10.119, -4.002], [2.001, 2.857, -4.002], [0.0, 4.406, -4.002], [-2.001, 2.857, -4.002], [4.002, 5.714, -2.001], [-2.001, 7.021, -2.001], [0.0, 5.714, -2.001], [2.001, 7.021, -2.001], [0.0, 10.119, 0.0], [2.001, 2.857, 0.0], [0.0, 4.406, 0.0], [-2.001, 2.857, 0.0], [4.002, 5.714, 2.001], [-2.001, 7.021, 2.001], [0.0, 5.714, 2.001], [2.001, 7.021, 2.001], [0.0, 10.119, 4.002], [2.001, 2.857, 4.002], [0.0, 4.406, 4.002], [-2.001, 2.857, 4.002], [4.002, 5.714, 6.003], [-2.001, 7.021, 6.003], [0.0, 5.714, 6.003], [2.001, 7.021, 6.003], [-0.003, 10.134, 7.984], [-0.003, 4.421, 7.984], [-2.004, 8.564, 8.043], [1.998, 8.564, 8.043], [-0.005, 11.457, 9.953], [-0.005, 5.744, 9.953], [1.995, 7.112, 10.17], [-2.007, 7.112, 10.17], [-0.006, 9.692, 11.593], [-0.006, 3.978, 11.593], [1.995, 8.531, 12.121], [-2.007, 8.531, 12.121], [1.996, 5.783, 12.506], [-2.006, 5.783, 12.506], [-0.005, 7.258, 13.752], [-0.005, 1.545, 13.752], [-0.004, 4.417, 13.851], [-0.004, 10.13, 13.851], [-2.006, 5.859, 15.222], [1.996, 5.859, 15.222], [-2.006, 8.667, 15.271], [1.996, 8.667, 15.271], [-0.005, 10.111, 16.618], [-0.005, 4.398, 16.618], [-0.004, 7.263, 16.621], [-0.004, 1.55, 16.621], [-2.006, 8.686, 18.032], [1.996, 8.686, 18.032], [-2.006, 5.831, 18.032], [1.996, 5.831, 18.032], [-0.005, 7.269, 19.442], [-0.005, 1.555, 19.442], [-0.005, 4.403, 19.444], [-0.005, 10.117, 19.444]]}}], "notes_on_the_results": {"notes": ["in cell 1 the two interfaces together are rich in the semiconductor's anions, as the search could choose among a face's endings and add atoms; a real contact with fewer to draw on could have another barrier", "the search could add or remove atoms at the chemical potentials given, as if from a reservoir, and the interface energy includes what that gained; had the two crystals been their only source, with pure elements left over or the alloy's proportions shifted, the same cells would give 0.99 J/m², or less if those elements reacted in turn"]}, "run_times": ["structure search with the learned potential PET-MAD, 4 runs (84 to 208 atoms): 628 to 1,381 s each on 16 vCPUs (AMD EPYC).", "r²SCAN relaxation in our DFT code (84 atoms): 63 s on 16 vCPUs (AMD EPYC).", "r²SCAN single point in our DFT code (84 atoms): 255 s on 16 vCPUs (AMD EPYC)."]}